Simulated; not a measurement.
{"formula": "Sr2CoRuO6", "space_group": "C2/m", "property": "effective masses", "method": {"name": "r²SCAN+U without spin–orbit coupling or phonons, as the bare bands' conductivity masses, averaged over each edge's carriers at 300 K", "program": "The DFT code and BoltzTraP2 26.3.1", "known_error": "We have no test on magnets, whose masses depend strongly on the functional and the U."}, "notes": ["A carrier's mass is the harmonic mean over directions.", "The distance to the next band is the least at one k-point, among the states within 0.1 eV of the edge.", "The moments are held in their order, which a real crystal may have lost at 300 K. Another order, even of nearly the same energy, can halve or double a heavy mass.", "These masses can depend strongly on the U, and with the same U two codes differed by a quarter in one of our tests. Real carriers in such a crystal may hop as small polarons, which are left out.", "The remaining notes are on the crystal's structure and ground state.", "r²SCAN+U can choose the wrong magnetic order, or give one to a crystal that really has none."], "caution": "Some of these results are doubtful; see the notes after them.", "structure": {"cell": {"a": 7.563, "b": 8.01, "c": 5.456, "beta": 133.59}, "sites": [["Sr", "4g", 0, 0.2493, 0], ["Co", "2c", 0, 0, 0.5], ["Ru", "2d", 0, 0.5, 0.5], ["O", "4h", 0, 0.2575, 0.5], ["O", "4i", 0.2135, 0, 0.4365], ["O", "4i", 0.2884, 0, 0.0131]], "relaxed_in": "r²SCAN+U (U = 2.3 eV on Co)", "starting_structure": "a calculated one from the Alexandria database"}, "values": {"electron_mass_mₑ": 2.1, "electron_masses_by_direction_mₑ": {"along a": 0.85, "along b": 4.2, "normal to the ab plane": 24}, "electron_density_of_states_mass_mₑ": 6.1, "effective_density_of_conduction_states_at_300_K_per_cm3": 3.8e+20, "distance_to_the_next_conduction_band_of_its_spin_eV": 0.01, "hole_mass_mₑ": 2.2, "hole_masses_by_direction_mₑ": {"normal to the ab plane": 1.5, "along b": 1.5, "along a": 39}, "hole_density_of_states_mass_mₑ": 3.0, "effective_density_of_valence_states_at_300_K_per_cm3": 1.3e+20, "distance_to_the_next_valence_band_of_its_spin_eV": 0.26}, "ground_state": {"method": "r²SCAN+U", "program": "dft", "energy_above_hull_meV_per_atom": 0, "magnetic_order": "antiferromagnetic", "kind_of_order_is_decided_in_this_method": false}, "notes_on_the_results": {"notes": ["The gap of these bands, 0.68 eV, is well under HSE06's, 2.16, but HSE06 can overstate the gaps of such compounds, so either may be the nearer.", "The magnetic cell is twice as large as the crystal's primitive cell. That folds the bands, so the next band can be the same one, brought from another wavevector.", "The remaining notes are on the crystal's structure and ground state.", "The crystal's relaxation began in space group P2_1/c with 20 atoms in the primitive cell, and ended within 0.03 Å of the higher symmetry of space group C2/m.", "The crystal has moments on Ru, which has no U, and in our tests on such compounds the gap in r²SCAN+U was typically a third of HSE06's.", "The ground state leaves out spin–orbit coupling, which is strong on Ru, and can change or remove the moments, and with them the order and any gap."]}, "run_times": {"this_property": ["r²SCAN+U single point with band energies, 5 runs (20 atoms, 192 k-points, spin-polarised): from 39 s (bands at 110 k-points) to 65 s (bands at 320 k-points) on 16 vCPUs (AMD EPYC), summing to 4.3 min.", "BoltzTraP2, band interpolation and Boltzmann transport (20 atoms, 12 bands, 639 irreducible k-points): 12 s on 4 vCPUs (AMD EPYC).", "Together these used 70 vCPU-minutes."]}}